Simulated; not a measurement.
{"formula": "V4InAl", "space_group": "P4/mmm", "property": "relaxed structure and formation energy", "method": {"name": "r²SCAN", "program": "dft", "known_error": "On magnetic metals in our tests, it missed measured formation enthalpies by 0.08 eV per atom and volumes by 2% on average. Its competing phases and elements may have used any of our builds. Put on one zero, their energies agreed within 0.13 meV per atom in nine of ten, but about one magnetic run in fifty ended in another state."}, "notes": ["A learned potential took the relaxation's first steps, and DFT finished it. No distortion of lower symmetry was looked for, except any that an order of spins or orbitals brings, so the crystal may be unstable against one.", "The hull is built from a list of measured and predicted phases of these elements, in the same method. Most of those were relaxed by a learned potential and then loosely by DFT, which in a few left the potential's cell as it was.", "In our tests the cohesive energies of 22 transition metals missed by 0.4 eV per atom on average, and a compound carries its elements' errors in proportion.", "The states at the Fermi level are averaged over about 0.1 eV.", "A label such as V1 counts that element's sites, in the structure's order.", "The formation energy is relative to bcc V, tetragonal In and fcc Al.", "Our list of phases has no other structure of this formula, so none was compared.", "r²SCAN can give a metal moments that are too large, or that the real one lacks, and can choose the wrong order."], "structure": {"cell": {"a": 3.183, "c": 9.036}, "sites": [["V", "2g", 0, 0, 0.3304], ["V", "2h", 0.5, 0.5, 0.1986], ["In", "1a", 0, 0, 0], ["Al", "1d", 0.5, 0.5, 0.5]], "relaxed_in": "r²SCAN", "before_relaxation": {"source": "a calculated one from the Open Quantum Materials Database", "space_group": "P4/mmm", "cell": {"a": 3.148, "c": 9.119}, "sites": [["V", "2g", 0, 0, 0.324], ["V", "2h", 0.5, 0.5, 0.2039], ["In", "1a", 0, 0, 0], ["Al", "1d", 0.5, 0.5, 0.5]]}}, "values": {"formation_energy_eV_per_atom": -0.125, "energy_above_hull_meV_per_atom": 86, "cohesive_energy_eV_per_atom": 4.24, "band_gap_eV": 0.0, "states_at_fermi_level_per_eV_per_atom": 1.1, "unenhanced_sommerfeld_coefficient_mJ_per_K2_per_mol_of_atoms": 2.58, "density_g_per_cm3": 6.27, "volume_Å3_per_atom": 15.25, "magnetic_order": "antiferromagnetic", "kind_of_order_is_decided_in_this_method": true, "net_moment_μB_per_formula_unit": 0.0, "dimensions_of_bonding": 3, "is_polar": false, "nearest_neighbours_Å": {"V–V": 2.55, "V–Al": 2.72, "V–In": 2.88}, "neighbours": {"V1": "9 V (4 at 2.55, 1 at 3.06 and 4 at 3.18 Å), 4 Al at 2.72 Å and 1 In at 2.99 Å", "V2": "8 V (4 at 2.55 and 4 at 3.18 Å), 1 Al at 2.72 Å and 4 In at 2.88 Å", "In": "10 V (8 at 2.88 and 2 at 2.99 Å) and 4 In at 3.18 Å", "Al": "10 V at 2.72 Å and 4 Al at 3.18 Å"}, "lowest_mixture_of_other_formulas": [{"formula": "V3Al", "space_group": "Fm-3m", "share_of_atoms": 0.667, "formation_energy_eV_per_atom": -0.278, "structure_is_from": "our own calculations"}, {"formula": "V2In5", "space_group": "P4/mbm", "share_of_atoms": 0.233, "formation_energy_eV_per_atom": -0.106, "structure_is_by_analogy": true}, {"formula": "V", "share_of_atoms": 0.1}], "energy_above_that_mixture_meV_per_atom": 86}, "run_times": {"relaxation_and_ground_state": ["The learned potential PET-OMat, first guess at the structure, which DFT may not use (6 atoms): 9 s on 4 vCPUs (AMD EPYC).", "r²SCAN single point, 23 runs: from 5 s (6 atoms, 486 k-points, light settings) to 39 s (6 atoms, 968 k-points, spin-polarised) on 4 vCPUs (AMD EPYC), summing to 7.1 min.", "r²SCAN single point, 12 runs (12 atoms, spin-polarised, light settings): from 9 s (243 k-points) to 18 s (400 k-points) on 16 vCPUs (AMD EPYC), summing to 2.7 min.", "r²SCAN relaxation, 5 runs (6 atoms, spin-polarised): from 17 s (384 k-points, 7 steps) to 36 s (392 k-points, 6 steps) on 4 vCPUs (AMD EPYC), summing to 2.1 min.", "r²SCAN relaxation (6 atoms, 968 k-points, 5 steps): 9 s on 16 vCPUs (AMD EPYC).", "r²SCAN single point with band energies (6 atoms, 968 k-points, bands at 234 k-points, spin-polarised): 13 s on 16 vCPUs (AMD EPYC).", "Together these used 86 vCPU-minutes."]}}